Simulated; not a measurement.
{"material": "amorphous Zr₀.₈La₀.₂O₁.₃₈N₀.₃₅ on GaN", "family": "amorphous insulators on GaN and silicon carbide", "design": {"channel": "GaN", "host": "Zr", "guest": "La", "share": 0.2, "nitrogen": 0.2}, "what": "one cell of amorphous Zr₀.₈La₀.₂O₁.₃₈N₀.₃₅", "formula": "La7Zr29N13O49", "method": "Quenched from the melt with the learned potential PET-MAD, which also gave the vibrations, and relaxed with its cell in r²SCAN (our DFT code). The gap with vibrations is from one snapshot, so its difference from the gap at rest is noisy. A gap is at Γ. It passes over one filled level for every 20 anions, and up to as many empty ones that are spread over fewer than ten atoms. The optical permittivity is from r²SCAN in VASP.", "check_against_measurements": {"summary": "Barriers for holes were compared with 18 photoemission values from three groups, mostly of simple oxides on GaN. A change of insulator within one group's values was 0.63 eV off, against 1.03 eV for predicting no change, but among the metal oxides alone it was hardly better than predicting no change. Barriers for electrons failed the same check (1.6 eV off, no better than no change), and oxynitrides, the interface's own dipole and the other properties are unchecked.", "properties": {"barrier for holes": {"bar": "missed, with an error in a change of 0.63 eV, where 0.5 was allowed and predicting no change gives 1.03", "least_change_taken_as_resolved": "0.65 eV"}}, "failed": {"barrier for electrons": "an error in a change of 1.63 eV, against a bar of 0.50 and 1.60 for predicting no change"}}, "known_limit": "Against 12 measured cases on GaN and SiC, ten of this method's conduction edges were within about 0.8 eV, as often high as low. MgO's was about 3 eV too low, and that of an oxide of Al and Ti 1.5 eV too high. So a change in the barrier for electrons between insulators was no better than predicting none.", "caveats": ["By our own rule, a cell is partly crystallised if its cations' strongest Bragg peak is over half a perfect crystal's. Glassy ones have 0.15 to 0.4 of it, and some lie between.", "The hybrid's gaps of these glasses can miss those of real films by about 2 eV either way. Silica's is 9.9 eV against a measured 8.9 (Afanas'ev and Stesmans, 2000), and MgO's barriers on GaN are 2.3 eV for holes and 0.1 for electrons, against a measured 1.2 and 2.8 (Supardan and colleagues, 2019)."], "quench_ps": 13.8, "partly_crystallised": false, "density_g_cm3": 5.41, "optical_permittivity_zz": 4.935, "gap_ev": {"r2scan": 3.265, "hse06": 4.098, "dielectric_dependent_pbe0": 4.468, "dielectric_dependent_pbe0_with_vibrations": 4.289}, "cations": {"La": {"anions_around": 6.571, "median_bond_angstrom": 2.505}, "Zr": {"anions_around": 6.034, "median_bond_angstrom": 2.132}}, "largest_force_left_ev_angstrom": 0.036, "structure_from_learned_potential": {"lattice_angstrom": [[11.167, 0.0, 0.0], [0.0, 11.167, 0.0], [0.0, 0.0, 11.167]], "sites_fractional": [["O", 0.3276, 0.1195, 0.2313], ["O", 0.1466, 0.0861, 0.8857], ["O", 0.3753, 0.6924, 0.0884], ["N", 0.9676, 0.6978, 0.0816], ["La", 0.9381, 0.4459, 0.6199], ["Zr", 0.6311, 0.3827, 0.5055], ["O", 0.2421, 0.852, 0.24], ["Zr", 0.5541, 0.0908, 0.3922], ["Zr", 0.2266, 0.732, 0.3783], ["O", 0.0816, 0.041, 0.267], ["O", 0.3591, 0.812, 0.7704], ["Zr", 0.2566, 0.2393, 0.8239], ["O", 0.1855, 0.5533, 0.9923], ["O", 0.6381, 0.8012, 0.4688], ["O", 0.3307, 0.4202, 0.8363], ["La", 0.5206, 0.7493, 0.9367], ["Zr", 0.5365, 0.58, 0.2136], ["O", 0.9229, 0.9642, 0.4692], ["Zr", 0.8259, 0.3726, 0.2747], ["Zr", 0.9757, 0.7495, 0.8875], ["N", 0.9329, 0.5798, 0.8066], ["O", 0.2165, 0.3362, 0.1731], ["Zr", 0.5875, 0.3504, 0.0665], ["N", 0.7719, 0.7614, 0.9144], ["Zr", 0.1956, 0.7127, 0.0833], ["Zr", 0.3075, 0.4234, 0.0297], ["Zr", 0.5226, 0.4593, 0.7968], ["O", 0.7671, 0.3037, 0.0108], ["La", 0.1554, 0.1579, 0.095], ["O", 0.1455, 0.4695, 0.6103], ["O", 0.6487, 0.9676, 0.0008], ["O", 0.317, 0.6761, 0.544], ["O", 0.5519, 0.2885, 0.8934], ["La", 0.4755, 0.8344, 0.5986], ["Zr", 0.7456, 0.6309, 0.7665], ["Zr", 0.7413, 0.2592, 0.8293], ["Zr", 0.9794, 0.6197, 0.261], ["N", 0.4403, 0.4139, 0.1806], ["Zr", 0.7538, 0.946, 0.8419], ["N", 0.3856, 0.9492, 0.0017], ["O", 0.4965, 0.5039, 0.9826], ["Zr", 0.2344, 0.0238, 0.362], ["Zr", 0.902, 0.0369, 0.3033], ["Zr", 0.0292, 0.8394, 0.5644], ["Zr", 0.4934, 0.096, 0.9654], ["O", 0.7499, 0.5406, 0.5948], ["O", 0.1244, 0.2323, 0.6885], ["O", 0.6356, 0.2968, 0.6725], ["O", 0.7114, 0.4577, 0.8312], ["O", 0.0794, 0.9911, 0.6573], ["O", 0.407, 0.6741, 0.3246], ["N", 0.5666, 0.0354, 0.5651], ["N", 0.5094, 0.2633, 0.4239], ["O", 0.1625, 0.6196, 0.2461], ["O", 0.3602, 0.2669, 0.6614], ["Zr", 0.5125, 0.1596, 0.679], ["La", 0.229, 0.623, 0.7513], ["O", 0.3454, 0.2275, 0.9933], ["O", 0.9567, 0.4533, 0.1798], ["Zr", 0.7595, 0.1208, 0.0833], ["O", 0.1361, 0.3198, 0.9449], ["N", 0.8654, 0.1959, 0.2227], ["N", 0.6167, 0.7275, 0.1417], ["O", 0.0775, 0.7416, 0.7038], ["O", 0.8233, 0.0486, 0.682], ["O", 0.1974, 0.8871, 0.4777], ["O", 0.6216, 0.0962, 0.8155], ["O", 0.481, 0.4671, 0.6093], ["O", 0.3812, 0.0884, 0.7973], ["O", 0.4188, 0.9645, 0.3851], ["O", 0.9051, 0.2899, 0.763], ["O", 0.8396, 0.9583, 0.1529], ["O", 0.8476, 0.7702, 0.5756], ["N", 0.5564, 0.6356, 0.7696], ["O", 0.0517, 0.7116, 0.4241], ["O", 0.8843, 0.5207, 0.39], ["Zr", 0.7514, 0.9392, 0.5485], ["Zr", 0.7909, 0.7835, 0.1084], ["O", 0.2986, 0.4224, 0.4166], ["N", 0.5966, 0.5423, 0.3974], ["O", 0.6641, 0.862, 0.7078], ["N", 0.5829, 0.1703, 0.1228], ["Zr", 0.2265, 0.3161, 0.5593], ["O", 0.9386, 0.9227, 0.8413], ["Zr", 0.2639, 0.9328, 0.8667], ["Zr", 0.4174, 0.5474, 0.4655], ["Zr", 0.354, 0.2964, 0.2892], ["La", 0.9681, 0.4447, 0.9683], ["N", 0.1569, 0.8003, 0.9302], ["O", 0.2196, 0.1918, 0.4303], ["O", 0.6882, 0.4544, 0.1846], ["O", 0.8284, 0.7268, 0.29], ["La", 0.4516, 0.8702, 0.1946], ["O", 0.722, 0.0291, 0.376], ["O", 0.8372, 0.1124, 0.9141], ["Zr", 0.7489, 0.6588, 0.4461], ["Zr", 0.992, 0.0943, 0.7617], ["O", 0.7856, 0.3195, 0.4467]]}, "structure_after_r2scan": {"lattice_angstrom": [[11.088, -0.233, -0.241], [-0.233, 11.109, 0.1], [-0.241, 0.1, 11.434]], "sites_fractional": [["O", 0.3208, 0.1233, 0.2231], ["O", 0.1471, 0.0818, 0.8848], ["O", 0.374, 0.6823, 0.0918], ["N", 0.9701, 0.7124, 0.0907], ["La", 0.9482, 0.4909, 0.6301], ["Zr", 0.6334, 0.3796, 0.5074], ["O", 0.2474, 0.8502, 0.2327], ["Zr", 0.5613, 0.0892, 0.409], ["Zr", 0.2371, 0.7315, 0.3725], ["O", 0.0777, 0.0349, 0.2588], ["O", 0.354, 0.8127, 0.7671], ["Zr", 0.2544, 0.242, 0.8229], ["O", 0.1772, 0.5478, 0.9992], ["O", 0.6407, 0.8006, 0.4735], ["O", 0.3205, 0.4261, 0.8344], ["La", 0.5145, 0.7444, 0.9444], ["Zr", 0.529, 0.5759, 0.2158], ["O", 0.9462, 0.9866, 0.4838], ["Zr", 0.8209, 0.3783, 0.2785], ["Zr", 0.9652, 0.7546, 0.9118], ["N", 0.9243, 0.6004, 0.8198], ["O", 0.209, 0.331, 0.1674], ["Zr", 0.5849, 0.3536, 0.0592], ["N", 0.7601, 0.7656, 0.9254], ["Zr", 0.1961, 0.7118, 0.0846], ["Zr", 0.3011, 0.4196, 0.0282], ["Zr", 0.5111, 0.4609, 0.7934], ["O", 0.7649, 0.3154, 0.0109], ["La", 0.1525, 0.1492, 0.086], ["O", 0.1526, 0.4521, 0.6161], ["O", 0.6455, 0.9653, 0.0005], ["O", 0.3279, 0.6733, 0.5372], ["O", 0.5481, 0.2867, 0.883], ["La", 0.4875, 0.8198, 0.6122], ["Zr", 0.7343, 0.6424, 0.7719], ["Zr", 0.7437, 0.2704, 0.8295], ["Zr", 0.9784, 0.6258, 0.2615], ["N", 0.4375, 0.4077, 0.1755], ["Zr", 0.7531, 0.9516, 0.8483], ["N", 0.3808, 0.9454, 0.9977], ["O", 0.4907, 0.5011, 0.979], ["Zr", 0.2369, 0.0211, 0.3498], ["Zr", 0.9043, 0.0467, 0.3122], ["Zr", 0.045, 0.8325, 0.5501], ["Zr", 0.4923, 0.0942, 0.9591], ["O", 0.7488, 0.5616, 0.5993], ["O", 0.1202, 0.2094, 0.6829], ["O", 0.6419, 0.2881, 0.6691], ["O", 0.6959, 0.4675, 0.8302], ["O", 0.1074, 0.9436, 0.6902], ["O", 0.4074, 0.6669, 0.3221], ["N", 0.5666, 0.0299, 0.5751], ["N", 0.507, 0.2602, 0.4259], ["O", 0.1628, 0.6196, 0.2439], ["O", 0.3572, 0.2719, 0.6636], ["Zr", 0.5084, 0.1566, 0.6803], ["La", 0.2295, 0.625, 0.7576], ["O", 0.345, 0.2292, 0.9882], ["O", 0.9479, 0.462, 0.1821], ["Zr", 0.7596, 0.1286, 0.0848], ["O", 0.1349, 0.316, 0.9397], ["N", 0.8651, 0.2034, 0.2284], ["N", 0.6136, 0.728, 0.146], ["O", 0.0775, 0.6876, 0.6477], ["O", 0.8327, 0.0489, 0.6882], ["O", 0.2122, 0.8869, 0.4718], ["O", 0.6159, 0.088, 0.8128], ["O", 0.492, 0.467, 0.6078], ["O", 0.3733, 0.0904, 0.7968], ["O", 0.426, 0.9685, 0.3695], ["O", 0.8998, 0.3366, 0.7809], ["O", 0.8276, 0.9672, 0.167], ["O", 0.8625, 0.7794, 0.5528], ["N", 0.5409, 0.6433, 0.7713], ["O", 0.0583, 0.7207, 0.4068], ["O", 0.8827, 0.5276, 0.3915], ["Zr", 0.7671, 0.9373, 0.552], ["Zr", 0.7832, 0.7926, 0.1165], ["O", 0.2961, 0.4146, 0.4172], ["N", 0.5958, 0.539, 0.3957], ["O", 0.6915, 0.8465, 0.7069], ["N", 0.5828, 0.1714, 0.1105], ["Zr", 0.2204, 0.3048, 0.5556], ["O", 0.9371, 0.9305, 0.8605], ["Zr", 0.2582, 0.9281, 0.857], ["Zr", 0.4196, 0.5427, 0.4664], ["Zr", 0.3475, 0.2957, 0.2884], ["La", 0.9696, 0.4438, 0.9718], ["N", 0.1567, 0.7828, 0.9183], ["O", 0.2216, 0.1803, 0.427], ["O", 0.6814, 0.4548, 0.1856], ["O", 0.8292, 0.7329, 0.2884], ["La", 0.4576, 0.8765, 0.1906], ["O", 0.7305, 0.029, 0.391], ["O", 0.8303, 0.1227, 0.9204], ["Zr", 0.7466, 0.6625, 0.4399], ["Zr", 0.0096, 0.0683, 0.7493], ["O", 0.7807, 0.3199, 0.4451]]}, "run_times": ["r²SCAN and HSE06 on the channel's crystal in our DFT code (4 atoms): 11 s on 16 vCPUs (Intel Xeon).", "melt, quench and vibrations of the glass with PET-MAD, 6 runs (98 atoms): 1,584 to 4,867 s each on 4 vCPUs (AMD EPYC).", "r²SCAN relaxation of the glass in our DFT code, 6 runs (98 atoms): 214 to 566 s each on 16 vCPUs (Intel Xeon).", "levels of the glass in our DFT code, once with HSE06 and twice with dielectric-dependent PBE0, 6 runs (98 atoms): 334 to 629 s each on 16 vCPUs (Intel Xeon).", "melt and quench of the insulator on the channel with PET-MAD, 10 runs (285 atoms): 766 to 1,573 s each on 16 vCPUs (AMD EPYC, Intel Xeon).", "r²SCAN relaxation of the stack in our DFT code, 10 runs (375 atoms): 398 to 1,068 s each on 16 vCPUs (Intel Xeon)."]}